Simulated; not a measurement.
{"formula": "IrBr2Cl", "space_group": "C2/m", "property": "Mössbauer parameters", "of": {"nucleus": "193Ir"}, "method": {"name": "r²SCAN+rVV10", "program": "dft", "known_error": "These runs use's own PAW data, which differ from the ground state's."}, "notes": ["Spin–orbit coupling is left out, which can move the gradients at and beside Ir. In our tests it moved some heavy elements' by next to nothing, and Bi's in Bi₂Se₃ by over half.", "The remaining notes are on the crystal's structure and ground state.", "In our tests on compounds of Rh, Ir, Pd, Pt or Au with oxygen or a halogen, the gap in r²SCAN+rVV10 was typically 30 to 50% narrower than HSE06's, which may itself be too wide."], "values": {"sites": {"Ir": {"isomer_shift_mm_per_s": -1.7, "quadrupole_splitting_mm_per_s": 0.52, "Vzz_1e21_V_per_m2": 3.35, "asymmetry": 0.19, "Vzz_axis": "at 57° to its shortest bond (to Cl)"}}}, "structure": {"cell": {"a": 6.313, "b": 10.705, "c": 6.25, "beta": 108.6}, "sites": [["Ir", "4g", 0, 0.1641, 0], ["Br", "8j", 0.2462, 0.3269, 0.2336], ["Cl", "4i", 0.2123, 0, 0.2215]], "relaxed_in": "r²SCAN+rVV10", "starting_structure": "a calculated one from the Open Quantum Materials Database"}, "ground_state": {"method": "r²SCAN+rVV10", "program": "dft", "energy_above_hull_meV_per_atom": 6, "magnetic_order": "none"}, "notes_on_the_results": {"notes": ["The parameters are for atoms at rest. Velocities are for the γ ray of 73 keV. The splitting has the sign of eQVzz, for the ground level's tabulated quadrupole moment Q of +751 mb (Stone, IAEA, INDC(NDS)-0833, 2021).", "By Löwdin's projections in the DFT code, Ir's d orbitals hold 7.76 electrons, and dxy + dx²−y² − (dxz + dyz)/2 − dz² is −0.01, with z along the axis of Vzz. These counts move charge from anions to cations, so they compare only between sites with like neighbours, and to about 0.03 electron. A positive imbalance makes Vzz more positive, but uneven p orbitals, which aren't counted, often outweigh it.", "The isomer shift is against Ir metal, from the density at the nucleus by a straight line that is fitted to the measured shifts of 7 sites. So few sites make the known error itself unsure, and five of them are complex ions, which we calculated in salts of our own choice."]}, "run_times": {"this_property": ["r²SCAN+rVV10 single point with electric field gradients (8 atoms, 192 k-points): 27 s on 4 vCPUs (Intel Xeon).", "r²SCAN+rVV10 single point (8 atoms, 192 k-points): 31 s on 4 vCPUs (Intel Xeon).", "Together these used 3.9 vCPU-minutes."]}}